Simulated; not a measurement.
{"material": "amorphous B₂O₃ on monolayer MoS₂", "family": "amorphous insulators on monolayer channels", "design": {"channel": "MoS2", "host": "B", "guest": null, "share": 0.4, "nitrogen": 0}, "what": "one periodic stack of amorphous B₂O₃ and monolayer MoS₂, with two interfaces", "formula": "Mo12B58H8O91S24", "method": "A stack is periodic, with one perfect trigonal prismatic sheet of 12 formula units between the two faces of a film of the insulator. The film was melted and quenched alone by the learned potential PET-MAD, with every mass set to 25 u, and four hydrogens on each face, which extra anions balance (two H₂O in an oxide). Restraints kept it within 21 Å, the anions apart, and each hydrogen on an anion near its face. That potential, with D3's dispersion, laid the sheet on the film and set the stack's height. Then r²SCAN+rVV10 relaxed its atoms for up to about eight steps at Γ, and r²SCAN at one other k-point lined up the sheet and the film's middle by the potentials at their atoms. The insulator's edges are medians over 6 cells of the glass alone, which PET-MAD quenched and r²SCAN relaxed. They are from PBE0 with 1/ε∞ of exact exchange, in one snapshot of PET-MAD's zero-point and 300 K vibrations. The sheet is cut from the 2H crystal, as r²SCAN+rVV10 relaxes that. Its edges are the free sheet's in HSE06, each moved as spin–orbit coupling moves r²SCAN's. The code is our DFT code, but for the crystal, the spin–orbit shifts and the glass's ε∞, which are VASP's.", "check_against_measurements": {"summary": "This method failed its check, against 20 barriers for holes by photoemission on MoS₂ and WS₂ of one or more layers. A change of insulator was 1.31 eV off (root mean square), where 0.5 was allowed and predicting no change gives 1.28. The values were 1.0 eV off, and the worst, one each of TiO₂ and ZnO, 2.5 eV. Three changes of channel on silica were 0.95 eV off, against 0.57. Six conduction edges by internal photoemission were from 0.4 eV too low to 1.4 eV too high. These figures are from before hydrogen was tethered to the anions in the melt. The channel's gap, which the barrier for electrons subtracts, is unchecked, as are the density, the permittivity and the bonds.", "properties": {}}, "caveats": ["The barriers rest on the dipoles of the film's faces, which the potential and the assumed amount of hydrogen set, and the standard errors leave that out. The potential feels no long-range field, and nothing keeps a film unpolarised. So a stack's barriers are for the film's middle, between faces whose own can differ by 2 eV. An insulator that is grown on a sheet may meet it quite differently, and its screening of the sheet's gap isn't included.", "A stack has a gap if r²SCAN gives it over 0.3 eV at its one k-point. The others are averaged in, and the mean is unsound if they are the majority.", "By our own rule, a cell is partly crystallised if its cations' strongest Bragg peak is over half a perfect crystal's. Glassy ones have 0.15 to 0.4 of it, and some lie between.", "The hybrid's gaps of these glasses can miss those of real films by about 2 eV either way. Silica's is 9.9 eV against a measured 8.9 (Afanas'ev and Stesmans, 2000).", "The quick quench leaves defects in some films, such as molecules of water, or silicon with under four anions."], "this_stack": {"electron_barrier_ev": 4.156, "hole_barrier_ev": 4.139, "r2scan_gap_at_one_k_point_ev": 1.701}, "mean_of_all_stacks": {"electron_barrier_ev": 4.066, "hole_barrier_ev": 4.229, "percent_with_a_gap": 93.75}, "partly_crystallised": false, "strongest_bragg_peak_of_the_cations": 0.107, "closest_pair_across_without_hydrogen": {"atoms": "S–B", "angstrom": 2.97}, "hydrogens_on_no_anion": 0, "oxygens_with_two_or_more_hydrogens": 2, "quench_ps": 14.7, "structure_from_learned_potential": {"lattice_angstrom": [[11.0, 0.0, 0.0], [-5.5, 9.526, 0.0], [0.0, 0.0, 27.766]], "sites_fractional": [["Mo", 0.1745, 0.6759, 0.0476], ["S", 0.8414, 0.3423, 0.9914], ["S", 0.8406, 0.3423, 0.1034], ["Mo", 0.3416, 0.0087, 0.0478], ["S", 0.007, 0.6756, 0.9916], ["S", 0.0067, 0.6746, 0.1037], ["Mo", 0.1751, 0.1767, 0.0484], ["S", 0.8416, 0.8428, 0.9915], ["S", 0.84, 0.842, 0.1036], ["Mo", 0.3414, 0.5099, 0.0476], ["S", 0.0092, 0.1758, 0.9922], ["S", 0.0075, 0.1766, 0.1039], ["Mo", 0.5068, 0.8421, 0.0469], ["S", 0.1744, 0.5089, 0.9916], ["S", 0.1747, 0.5097, 0.1036], ["Mo", 0.508, 0.3425, 0.0477], ["S", 0.1745, 0.0089, 0.9931], ["S", 0.1745, 0.0088, 0.1041], ["Mo", 0.674, 0.6752, 0.0472], ["S", 0.3417, 0.3434, 0.9923], ["S", 0.3425, 0.3444, 0.104], ["Mo", 0.8414, 0.0091, 0.0476], ["S", 0.5071, 0.6756, 0.9911], ["S", 0.5081, 0.6769, 0.1029], ["Mo", 0.6742, 0.1757, 0.0473], ["S", 0.3403, 0.8429, 0.9912], ["S", 0.3418, 0.843, 0.1032], ["Mo", 0.8404, 0.5083, 0.0473], ["S", 0.5067, 0.1756, 0.9915], ["S", 0.508, 0.176, 0.1036], ["Mo", 0.0068, 0.8414, 0.048], ["S", 0.674, 0.5081, 0.9912], ["S", 0.6745, 0.509, 0.1033], ["Mo", 0.0078, 0.3425, 0.0477], ["S", 0.675, 0.0091, 0.9913], ["S", 0.6735, 0.0084, 0.1031], ["B", 0.3026, 0.4383, 0.5617], ["O", 0.2792, 0.1747, 0.376], ["B", 0.354, 0.1639, 0.3409], ["O", 0.4858, 0.6901, 0.2103], ["O", 0.0648, 0.5215, 0.6212], ["B", 0.8661, 0.0355, 0.792], ["O", 0.2666, 0.0179, 0.8756], ["O", 0.6826, 0.6645, 0.1996], ["O", 0.1331, 0.8271, 0.2451], ["B", 0.2218, 0.8817, 0.8607], ["O", 0.7779, 0.9058, 0.7732], ["B", 0.9462, 0.4112, 0.4071], ["O", 0.5702, 0.9933, 0.3656], ["B", 0.9699, 0.9125, 0.6646], ["O", 0.2553, 0.2263, 0.4543], ["O", 0.7808, 0.4124, 0.777], ["O", 0.6794, 0.915, 0.5141], ["B", 0.8801, 0.2198, 0.8433], ["B", 0.6789, 0.3569, 0.5313], ["B", 0.7811, 0.0338, 0.2123], ["B", 0.8387, 0.0439, 0.6779], ["O", 0.6908, 0.1338, 0.4318], ["B", 0.984, 0.8223, 0.8736], ["O", 0.8168, 0.3881, 0.6205], ["B", 0.5284, 0.8873, 0.3327], ["B", 0.8822, 0.1788, 0.6046], ["O", 0.5788, 0.2081, 0.6351], ["B", 0.2997, 0.831, 0.6933], ["O", 0.2066, 0.1911, 0.8977], ["O", 0.4944, 0.4986, 0.6743], ["B", 0.1751, 0.7405, 0.3967], ["O", 0.1437, 0.1595, 0.5294], ["B", 0.7005, 0.5843, 0.5695], ["O", 0.3266, 0.6224, 0.2777], ["O", 0.3747, 0.508, 0.3419], ["O", 0.581, 0.6414, 0.2782], ["O", 0.8276, 0.6933, 0.5569], ["O", 0.1942, 0.8301, 0.5815], ["O", 0.3771, 0.4382, 0.6013], ["B", 0.8289, 0.4186, 0.8244], ["O", 0.2455, 0.1968, 0.7894], ["O", 0.8988, 0.8044, 0.4267], ["B", 0.3245, 0.2753, 0.4127], ["O", 0.5557, 0.7501, 0.7402], ["B", 0.0484, 0.5621, 0.3409], ["O", 0.8678, 0.1651, 0.6543], ["O", 0.0232, 0.4439, 0.3659], ["O", 0.3195, 0.3943, 0.5177], ["O", 0.4883, 0.2601, 0.3225], ["O", 0.7839, 0.0677, 0.5789], ["O", 0.7745, 0.6079, 0.2878], ["O", 0.7303, 0.5955, 0.7057], ["B", 0.7061, 0.3127, 0.7443], ["B", 0.3708, 0.6832, 0.2334], ["O", 0.1806, 0.9677, 0.5167], ["O", 0.8131, 0.1167, 0.8092], ["O", 0.1165, 0.8236, 0.4061], ["O", 0.5957, 0.169, 0.8566], ["B", 0.9003, 0.8202, 0.5804], ["O", 0.4091, 0.0415, 0.5824], ["O", 0.0783, 0.8983, 0.682], ["O", 0.3212, 0.8584, 0.5037], ["B", 0.5853, 0.6653, 0.2292], ["O", 0.3582, 0.7159, 0.7857], ["B", 0.4608, 0.1434, 0.295], ["O", 0.6866, 0.0712, 0.22], ["O", 0.9267, 0.1871, 0.8836], ["B", 0.5103, 0.0861, 0.7762], ["B", 0.195, 0.8482, 0.5294], ["O", 0.3296, 0.9086, 0.6533], ["O", 0.6432, 0.8963, 0.4275], ["O", 0.0815, 0.7836, 0.8617], ["B", 0.7719, 0.6025, 0.8493], ["O", 0.2334, 0.7057, 0.4329], ["B", 0.3075, 0.9226, 0.6057], ["O", 0.8388, 0.158, 0.5001], ["B", 0.6809, 0.8733, 0.7376], ["B", 0.8164, 0.199, 0.4568], ["B", 0.474, 0.4934, 0.3667], ["B", 0.1015, 0.018, 0.5326], ["B", 0.7819, 0.7073, 0.4506], ["O", 0.6497, 0.4499, 0.5538], ["O", 0.6258, 0.176, 0.7488], ["O", 0.8901, 0.4948, 0.42], ["O", 0.651, 0.568, 0.8254], ["B", 0.2188, 0.7512, 0.4784], ["B", 0.4989, 0.5154, 0.6249], ["O", 0.3672, 0.7557, 0.7008], ["B", 0.3831, 0.8383, 0.8061], ["B", 0.6722, 0.8548, 0.4702], ["O", 0.1061, 0.9551, 0.7655], ["B", 0.1677, 0.0559, 0.8885], ["O", 0.9295, 0.5829, 0.6731], ["O", 0.8956, 0.3505, 0.8382], ["O", 0.8889, 0.8223, 0.6295], ["B", 0.3736, 0.2107, 0.7963], ["O", 0.9315, 0.3033, 0.4344], ["O", 0.3024, 0.7344, 0.2077], ["O", 0.2212, 0.844, 0.73], ["O", 0.9278, 0.7383, 0.3493], ["O", 0.7507, 0.5728, 0.4593], ["B", 0.5817, 0.524, 0.7113], ["O", 0.4347, 0.4066, 0.4058], ["B", 0.8023, 0.5339, 0.6932], ["B", 0.8892, 0.6354, 0.3159], ["O", 0.2116, 0.4873, 0.5687], ["O", 0.0966, 0.7142, 0.5028], ["B", 0.3982, 0.6285, 0.3189], ["B", 0.9825, 0.7866, 0.3942], ["B", 0.1177, 0.0786, 0.7804], ["B", 0.7654, 0.0474, 0.53], ["O", 0.8746, 0.0069, 0.2053], ["B", 0.5917, 0.0398, 0.2575], ["O", 0.9752, 0.9422, 0.5566], ["B", 0.5525, 0.4545, 0.8011], ["O", 0.9451, 0.0132, 0.683], ["O", 0.5441, 0.1313, 0.2624], ["O", 0.4708, 0.7517, 0.345], ["O", 0.0275, 0.9569, 0.8886], ["O", 0.554, 0.9242, 0.2843], ["B", 0.1369, 0.9025, 0.7254], ["O", 0.72, 0.3736, 0.6966], ["B", 0.2412, 0.2602, 0.5003], ["O", 0.7641, 0.3839, 0.4921], ["O", 0.6891, 0.7409, 0.4701], ["B", 0.4256, 0.7392, 0.7414], ["O", 0.3244, 0.0474, 0.3107], ["O", 0.3164, 0.845, 0.8462], ["O", 0.8438, 0.7337, 0.8687], ["B", 0.6584, 0.6038, 0.3069], ["B", 0.6313, 0.0059, 0.4103], ["B", 0.9424, 0.4998, 0.6377], ["O", 0.0077, 0.0942, 0.7931], ["O", 0.5231, 0.4615, 0.7537], ["B", 0.8066, 0.4886, 0.458], ["O", 0.6131, 0.5599, 0.3528], ["B", 0.702, 0.3123, 0.6477], ["O", 0.823, 0.5121, 0.8545], ["O", 0.4008, 0.1107, 0.7802], ["O", 0.4738, 0.3259, 0.8224], ["O", 0.4931, 0.9574, 0.785], ["O", 0.1647, 0.6881, 0.3507], ["B", 0.0869, 0.4321, 0.5914], ["O", 0.9484, 0.5537, 0.3094], ["O", 0.9882, 0.2955, 0.5843], ["O", 0.6138, 0.2226, 0.5487], ["B", 0.5324, 0.1563, 0.5878], ["O", 0.7112, 0.9628, 0.6991], ["O", 0.6224, 0.6062, 0.6033], ["H", 0.7527, 0.6543, 0.2173], ["H", 0.122, 0.8869, 0.2224], ["H", 0.1827, 0.8876, 0.2722], ["H", 0.2314, 0.7476, 0.2243], ["H", 0.9796, 0.2652, 0.9048], ["H", 0.5191, 0.1734, 0.8717], ["H", 0.3056, 0.2543, 0.8934], ["H", 0.5963, 0.0904, 0.8716]]}, "structure_after_r2scan": {"lattice_angstrom": [[11.0, 0.0, 0.0], [-5.5, 9.526, 0.0], [0.0, 0.0, 27.766]], "sites_fractional": [["Mo", 0.2005, 0.6801, 0.0472], ["S", 0.8677, 0.3464, 0.9908], ["S", 0.8666, 0.3461, 0.1034], ["Mo", 0.3674, 0.0126, 0.0474], ["S", 0.0336, 0.6804, 0.9909], ["S", 0.0335, 0.6789, 0.1037], ["Mo", 0.2006, 0.1799, 0.0479], ["S", 0.8669, 0.8463, 0.9915], ["S", 0.866, 0.8456, 0.1041], ["Mo", 0.3674, 0.5136, 0.0473], ["S", 0.0344, 0.1791, 0.9918], ["S", 0.0334, 0.1796, 0.1041], ["Mo", 0.5334, 0.8464, 0.0467], ["S", 0.2002, 0.5129, 0.9911], ["S", 0.2007, 0.5137, 0.1036], ["Mo", 0.534, 0.3466, 0.0474], ["S", 0.1997, 0.0122, 0.9923], ["S", 0.2006, 0.0125, 0.104], ["Mo", 0.7002, 0.6797, 0.0474], ["S", 0.3672, 0.3466, 0.9916], ["S", 0.368, 0.3475, 0.1039], ["Mo", 0.8672, 0.0128, 0.0477], ["S", 0.5338, 0.6794, 0.9907], ["S", 0.5336, 0.6808, 0.103], ["Mo", 0.7004, 0.1799, 0.0469], ["S", 0.3666, 0.8465, 0.9906], ["S", 0.3678, 0.8461, 0.1034], ["Mo", 0.8672, 0.513, 0.047], ["S", 0.5331, 0.1796, 0.9908], ["S", 0.5343, 0.1797, 0.1035], ["Mo", 0.0328, 0.8456, 0.0478], ["S", 0.7003, 0.5131, 0.9909], ["S", 0.701, 0.5132, 0.1035], ["Mo", 0.0338, 0.3461, 0.0475], ["S", 0.7015, 0.0134, 0.9908], ["S", 0.6994, 0.0132, 0.1032], ["B", 0.3018, 0.4573, 0.5667], ["O", 0.2455, 0.1692, 0.3835], ["B", 0.3193, 0.1592, 0.3476], ["O", 0.4511, 0.6931, 0.215], ["O", 0.0699, 0.5463, 0.6325], ["B", 0.8597, 0.0282, 0.7933], ["O", 0.2677, 0.9936, 0.8741], ["O", 0.6158, 0.619, 0.2015], ["O", 0.0837, 0.8223, 0.2555], ["B", 0.2156, 0.8591, 0.8559], ["O", 0.7639, 0.9019, 0.774], ["B", 0.9587, 0.4312, 0.4064], ["O", 0.5799, 0.9992, 0.3717], ["B", 0.9824, 0.9196, 0.6584], ["O", 0.2103, 0.2314, 0.4594], ["O", 0.7788, 0.409, 0.7758], ["O", 0.7121, 0.9385, 0.517], ["B", 0.8908, 0.224, 0.8444], ["B", 0.6993, 0.352, 0.5321], ["B", 0.7208, 0.0044, 0.2151], ["B", 0.8519, 0.0522, 0.677], ["O", 0.7275, 0.1427, 0.4325], ["B", 0.981, 0.8127, 0.8673], ["O", 0.8243, 0.3956, 0.6255], ["B", 0.5164, 0.8917, 0.3392], ["B", 0.913, 0.2049, 0.6077], ["O", 0.5891, 0.2032, 0.6331], ["B", 0.2999, 0.8259, 0.6888], ["O", 0.2195, 0.1753, 0.8966], ["O", 0.4764, 0.4992, 0.6719], ["B", 0.1572, 0.7684, 0.3853], ["O", 0.1421, 0.1552, 0.5385], ["B", 0.7154, 0.5673, 0.5731], ["O", 0.2987, 0.6309, 0.2839], ["O", 0.3398, 0.5105, 0.3474], ["O", 0.5434, 0.6349, 0.2817], ["O", 0.8405, 0.6728, 0.558], ["O", 0.2315, 0.8265, 0.5734], ["O", 0.4126, 0.4571, 0.5886], ["B", 0.818, 0.412, 0.8244], ["O", 0.2378, 0.1864, 0.7837], ["O", 0.8711, 0.7983, 0.4264], ["B", 0.2851, 0.2746, 0.4183], ["O", 0.5595, 0.7491, 0.7306], ["B", 0.0255, 0.5701, 0.3363], ["O", 0.8891, 0.1803, 0.6568], ["O", 0.0247, 0.4643, 0.3631], ["O", 0.2582, 0.3978, 0.5228], ["O", 0.4396, 0.2616, 0.3229], ["O", 0.8281, 0.0939, 0.5792], ["O", 0.7251, 0.5814, 0.2896], ["O", 0.7055, 0.5888, 0.7094], ["B", 0.6977, 0.3076, 0.7446], ["B", 0.3421, 0.6944, 0.2398], ["O", 0.2311, 0.0028, 0.5241], ["O", 0.8123, 0.1102, 0.8145], ["O", 0.0891, 0.8406, 0.3973], ["O", 0.576, 0.1382, 0.8391], ["B", 0.9155, 0.8102, 0.5734], ["O", 0.4611, 0.0157, 0.5792], ["O", 0.0898, 0.9032, 0.6756], ["O", 0.3496, 0.884, 0.4917], ["B", 0.5393, 0.6497, 0.2322], ["O", 0.3609, 0.7026, 0.7787], ["B", 0.4267, 0.141, 0.3015], ["O", 0.6409, 0.0606, 0.2223], ["O", 0.9674, 0.2096, 0.8793], ["B", 0.5108, 0.0816, 0.7823], ["B", 0.2323, 0.8701, 0.5236], ["O", 0.3339, 0.9089, 0.6501], ["O", 0.6476, 0.895, 0.4327], ["O", 0.0733, 0.7678, 0.8546], ["B", 0.7585, 0.5964, 0.8457], ["O", 0.2395, 0.7531, 0.4177], ["B", 0.3398, 0.9128, 0.6009], ["O", 0.8856, 0.1773, 0.499], ["B", 0.6824, 0.8753, 0.7342], ["B", 0.8539, 0.2157, 0.4562], ["B", 0.4368, 0.491, 0.3713], ["B", 0.1232, 0.0209, 0.5336], ["B", 0.7665, 0.7006, 0.4545], ["O", 0.6576, 0.433, 0.5566], ["O", 0.6205, 0.1716, 0.7495], ["O", 0.8956, 0.5084, 0.4202], ["O", 0.6355, 0.5617, 0.8229], ["B", 0.2374, 0.7923, 0.4651], ["B", 0.5105, 0.5167, 0.6235], ["O", 0.3626, 0.745, 0.6945], ["B", 0.3794, 0.8216, 0.8003], ["B", 0.682, 0.8607, 0.4758], ["O", 0.0982, 0.9443, 0.7601], ["B", 0.1738, 0.0393, 0.8867], ["O", 0.9108, 0.5871, 0.6792], ["O", 0.8815, 0.3433, 0.8407], ["O", 0.9073, 0.8405, 0.6208], ["B", 0.3651, 0.1992, 0.7921], ["O", 0.9595, 0.3309, 0.4344], ["O", 0.278, 0.7552, 0.2167], ["O", 0.2186, 0.8354, 0.7254], ["O", 0.8801, 0.7178, 0.3494], ["O", 0.7435, 0.5678, 0.462], ["B", 0.5573, 0.5242, 0.7117], ["O", 0.396, 0.4046, 0.4106], ["B", 0.7791, 0.5295, 0.6965], ["B", 0.8441, 0.6153, 0.3159], ["O", 0.2424, 0.5262, 0.5897], ["O", 0.1215, 0.7564, 0.4932], ["B", 0.3694, 0.6336, 0.3247], ["B", 0.9484, 0.7834, 0.3908], ["B", 0.1097, 0.0669, 0.7761], ["B", 0.8077, 0.0709, 0.5303], ["O", 0.8006, 0.959, 0.2096], ["B", 0.5564, 0.038, 0.2623], ["O", 0.9882, 0.9117, 0.5413], ["B", 0.5334, 0.4497, 0.7988], ["O", 0.9516, 0.0122, 0.6802], ["O", 0.512, 0.1321, 0.269], ["O", 0.4513, 0.755, 0.351], ["O", 0.0319, 0.9467, 0.8843], ["O", 0.5268, 0.9278, 0.2909], ["B", 0.138, 0.898, 0.7201], ["O", 0.701, 0.3704, 0.6971], ["B", 0.2062, 0.2633, 0.5068], ["O", 0.7833, 0.3912, 0.4925], ["O", 0.6819, 0.7365, 0.4792], ["B", 0.4261, 0.731, 0.7341], ["O", 0.3028, 0.0378, 0.3237], ["O", 0.3051, 0.8172, 0.84], ["O", 0.8396, 0.7314, 0.861], ["B", 0.616, 0.59, 0.3097], ["B", 0.6491, 0.0107, 0.4143], ["B", 0.94, 0.5121, 0.6453], ["O", 0.0002, 0.0816, 0.7908], ["O", 0.4918, 0.4642, 0.7535], ["B", 0.8112, 0.4941, 0.4587], ["O", 0.5747, 0.5513, 0.3563], ["B", 0.7026, 0.3148, 0.6487], ["O", 0.8022, 0.5008, 0.8538], ["O", 0.3909, 0.0963, 0.7793], ["O", 0.4675, 0.3164, 0.817], ["O", 0.4859, 0.9439, 0.7806], ["O", 0.1323, 0.7052, 0.3407], ["B", 0.1074, 0.466, 0.6037], ["O", 0.9102, 0.5401, 0.3088], ["O", 0.0147, 0.3308, 0.591], ["O", 0.6509, 0.2183, 0.5485], ["B", 0.5654, 0.1445, 0.5861], ["O", 0.7236, 0.9736, 0.6979], ["O", 0.6488, 0.5895, 0.6112], ["H", 0.6779, 0.596, 0.2188], ["H", 0.0715, 0.8861, 0.2352], ["H", 0.1315, 0.8746, 0.2841], ["H", 0.2019, 0.7587, 0.2337], ["H", 0.0161, 0.289, 0.9004], ["H", 0.4983, 0.1174, 0.8612], ["H", 0.32, 0.2344, 0.8966], ["H", 0.6159, 0.0802, 0.8494]]}, "definitions": "The barrier for holes is the channel's valence edge less the insulator's, and that for electrons is the insulator's conduction edge less the channel's. By our own rule, the glass's valence edge passes over one filled level for every 20 anions, which in oxides usually puts it 0.2 to 0.7 eV under the highest, and with nitrogen can put it further. Its conduction edge passes over up to as many empty levels that are spread over fewer than ten atoms.", "run_times": ["r²SCAN and HSE06 on the channel in our DFT code, 2 runs (3 to 12 atoms): 8 to 30 s each on 16 vCPUs (AMD EPYC, Intel Xeon).", "melt, quench and vibrations of the glass with PET-MAD, 6 runs (130 atoms): 1,594 to 1,760 s each on 4 vCPUs (Intel Xeon).", "r²SCAN relaxation of the glass in our DFT code, 6 runs (130 atoms): 505 to 1,236 s each on 16 vCPUs (AMD EPYC, Intel Xeon).", "levels of the glass in our DFT code, once with HSE06 and twice with dielectric-dependent PBE0, 6 runs (130 atoms): 222 to 370 s each on 16 vCPUs (AMD EPYC, Intel Xeon).", "melt and quench of the film with PET-MAD, 16 runs (157 atoms): 2,784 to 7,481 s each on 4 vCPUs (AMD EPYC).", "relaxation of the sheet on the film with PET-MAD and D3, 16 runs (193 atoms): 458 to 1,107 s each on 4 vCPUs (AMD EPYC, Intel Xeon).", "r²SCAN+rVV10 relaxation of the stack in our DFT code, 16 runs (193 atoms): 52 to 157 s each on 16 vCPUs (AMD EPYC, Intel Xeon)."]}